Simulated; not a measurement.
{"formula": "MgTe", "space_group": "P6_3mc", "property": "relaxed structure and ground state", "method": {"name": "r²SCAN+D3", "program": "dft", "in_general": "The crystal is relaxed with density functional theory in a plane-wave PAW code, using r²SCAN+D3, with spin. That is r²SCAN, a meta-GGA functional, with the D3(BJ) correction for dispersion forces. DFT starts from a learned potential's guess (PET-MAD or PET-OMat) where that lies near the starting structure, and from the starting structure too where the guess goes far. A few collinear magnetic orders are tried wherever a moment survives, and the relaxation keeps the starting symmetry unless such an order lowers it. All this is at 0 K, for perfectly ordered crystals, without zero-point energy, spin–orbit coupling or a Hubbard U. D3 adds an attraction between pairs of atoms, whose strength goes by their elements and their numbers of neighbours. It is used with Becke–Johnson damping and without its three-body term. D4 has one, but its pair terms differ too, since they depend on charges and have other fitted numbers. In the binding between layers, chains or molecules, that difference outweighed the triples in about half of 38 crystals that we compared. For some elements the pairs' strength can change abruptly with the number of neighbours, which put steps of up to 75 meV per atom in the energies of their measured crystals as we scaled the cells. Such steps turned up with Cr, Mn, Fe, Co, Ni, Ge, Mo, Tc, Ru, Pd, In, Sn, W, Re, Tl and Pb, though seldom with some of them.", "caveats": ["Spin–orbit coupling, which is left out, may narrow this gap. In our tests on 257 tellurides, pooled over methods from PBE and r²SCAN to hybrids and G₀W₀, it took 0.2 eV off the gap in the median, and up to 0.6."]}, "structure": {"cell": {"a": 4.55, "c": 7.411}, "sites": [["Mg", "2b", "1/3", "2/3", 0], ["Te", "2b", "1/3", "2/3", 0.3762]], "relaxed_in": "r²SCAN+D3", "starting_structure": "a measured one from the Crystallography Open Database", "before_relaxation": {"space_group": "P6_3mc", "cell": {"a": 4.54, "c": 7.395}, "sites": [["Mg", "2b", "1/3", "2/3", 0], ["Te", "2b", "1/3", "2/3", 0.37]]}}, "values": {"volume_Å3_per_atom": 33.22, "density_g_per_cm3": 3.8, "formation_energy_eV_per_atom": -1.037, "band_gap_eV": 3.25, "least_direct_gap_eV": 3.25, "magnetic_order": "none"}, "measured": ["Measured at an unlisted temperature: a = 4.540 Å and c = 7.395 Å (Klemm and Wahl, Zeitschrift für anorganische und allgemeine Chemie 266, 289, 1951; COD 1538744). The relaxed volume is 0.7% larger. In the measured cell, the relaxed fractional coordinates put every atom within 0.03 Å of its measured place."], "notes_on_the_results": {"notes": ["Relaxed MgTe: space group P6_3mc, 4 atoms in the primitive cell, 33.22 Å³ per atom, 3.80 g/cm³", "Neighbours: Mg has 4 Te (3 at 2.78 and 1 at 2.79 Å) [MgTe₄ tetrahedron]. Te has 4 Mg (3 at 2.78 and 1 at 2.79 Å).", "Formation energy: −1.037 eV per atom, from hcp Mg (space group P6_3/mmc) and trigonal Te (space group P3_121).", "Magnetism: no moments survive from a start with parallel spins.", "Band gap (r²SCAN+D3): 3.25 eV, direct, at Γ. Spin–orbit coupling, which is left out, may narrow this gap. In our tests on 257 tellurides, pooled over methods from PBE and r²SCAN to hybrids and G₀W₀, it took 0.2 eV off the gap in the median, and up to 0.6."]}, "run_times": {"this_calculation": ["r²SCAN+D3 single point, 2 runs (4 atoms): 3 s (320 k-points) and 5 s (75 k-points, spin-polarised) on 4 vCPUs (AMD EPYC).", "r²SCAN+D3 relaxation (4 atoms, 75 k-points, 4 steps): 5 s on 4 vCPUs (AMD EPYC).", "r²SCAN+D3 single point with band energies, 2 runs (4 atoms, 75 k-points): 5 s (bands at 60 k-points) and 6 s (bands at 3 k-points) on 4 vCPUs.", "s-dftd3, D3 dispersion energies at several volumes (4 atoms): 2 s on 4 vCPUs (AMD EPYC).", "Together these used 1.7 vCPU-minutes."]}}